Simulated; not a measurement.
{"formula": "AuGeF6", "space_group": "P-1", "property": "one free layer's structure and bands, and the energy to peel it off the crystal", "method": {"name": "r²SCAN+rVV10, with HSE06 for the gap that is marked so", "program": "dft", "known_error": "Layers with moments or a Hubbard U are all but untested against measurement, and in our tests of r²SCAN+rVV10 on others its exfoliation energies lay within the wide scatter of measurements for three crystals and 35% under the one measurement for a fourth, the gaps of 11 monolayers were on average a fifth narrower than tunnelling spectra give on a substrate (which itself narrows them), and the ionisation energies of three dichalcogenides were within 0.15 eV of the usual values on a substrate, so that with the narrow gaps their affinities came out 0.4 to 0.6 eV too large, while wide-gap BN's ionisation energy was 1.5 eV too small. Those tests were all without HSE06."}, "notes": ["Energies are for each Å² that the layer has in the crystal.", "The gap is called direct or indirect in the zone of the layer's magnetic cell.", "Here k is in the reciprocal vectors of the layer's cell.", "The layer's other figures leave out spin–orbit coupling.", "The free layer keeps the order of spins that it has within the crystal, and no other was tried.", "The layer was relaxed with about 14 Å of vacuum between its images, keeping its symmetry, and wasn't tested for distortions or unstable vibrations. Its cell is converged to about 0.3% by its stress, with any steps made between relaxations in fixed cells.", "The space group and the ground state are the bulk crystal's, as are the sizes of the errors in the later notes, though their warnings about the method hold for the layer too.", "The remaining notes are on the crystal's structure and ground state.", "Without a U, the gap in r²SCAN+rVV10 of a compound with moments on an open d shell can be several times too narrow.", "With spin–orbit coupling a gap in r²SCAN+rVV10 is usually too narrow, so it needn't be nearer the real one than the gap without.", "r²SCAN+rVV10 can choose the wrong magnetic order, or give one to a crystal that really has none."], "caution": "Some of these results are doubtful; see the notes after them.", "structure": {"free_layer": {"layer_group_in_its_standard_setting": "p-1", "cell": {"a": 4.648, "b": 10.513, "gamma": 93.45}, "columns": ["element", "x", "y", "height_Å", "moment_within_its_sphere_μB"], "atoms": [["Au", 0.0, 0.0, 0.0, 0.6], ["Au", 0.0, 0.5, 0.0, -0.6], ["Ge", 0.5, 0.25, 0.0, 0.0], ["Ge", 0.5, 0.75, 0.0, 0.0], ["F", 0.7562, 0.2607, -1.261, 0.0], ["F", 0.7562, 0.7607, -1.261, 0.0], ["F", 0.2739, 0.136, -1.01, 0.08], ["F", 0.2739, 0.636, -1.01, -0.08], ["F", 0.3243, 0.3853, -0.761, -0.08], ["F", 0.3243, 0.8853, -0.761, 0.08], ["F", 0.6757, 0.1147, 0.761, 0.08], ["F", 0.6757, 0.6147, 0.761, -0.08], ["F", 0.7261, 0.364, 1.01, -0.08], ["F", 0.7261, 0.864, 1.01, 0.08], ["F", 0.2438, 0.2393, 1.261, 0.0], ["F", 0.2438, 0.7393, 1.261, 0.0]], "relaxed_in": "r²SCAN+rVV10"}, "bulk_crystal": {"cell": {"a": 4.89, "b": 5.039, "c": 5.246, "alpha": 112.45, "beta": 91.29, "gamma": 117.49}, "sites": [["Au", "1a", 0, 0, 0], ["Ge", "1f", 0.5, 0, 0.5], ["F", "2i", 0.1396, 0.6318, 0.3044], ["F", "2i", 0.2952, 0.1719, 0.7411], ["F", "2i", 0.4416, 0.181, 0.2735]], "relaxed_in": "r²SCAN+rVV10", "starting_structure": "a calculated one from the Alexandria database"}}, "values": {"exfoliation_energy_meV_per_Å2": 21.7, "exfoliation_energy_meV_per_atom": 70, "exfoliation_energy_without_relaxing_the_layer_meV_per_Å2": 26.3, "layer_band_gap_eV": 1.56, "layer_gap_is_direct": null, "layer_least_direct_gap_eV": 1.57, "layer_least_direct_gap_at": "k = (0.5, −0.5)", "layer_band_gap_hse06_eV": 3.15, "layer_band_gap_with_spin_orbit_eV": 1.44, "layer_ionisation_energy_eV": 8.55, "layer_electron_affinity_eV": 6.99, "layer_magnetic_order": "antiferromagnetic", "layer_thickness_between_outermost_nuclei_Å": 2.52, "layer_strain_when_freed_percent": {"least": -5.6, "greatest": 0.7}, "layer_spacing_in_the_crystal_Å": 4.01, "shortest_contact_between_layers_Å": 2.69}, "ground_state": {"method": "r²SCAN+rVV10", "program": "dft", "energy_above_hull_meV_per_atom": 0, "magnetic_order": "antiferromagnetic"}, "notes_on_the_results": {"notes": ["The layer changes its shape when it's freed, with atoms moving by up to 0.7 Å.", "The layer's gap comes out indirect, with its valence top at k = (0, 0.5) and its conduction bottom at k = (0.5, −0.5), but by under 0.1 eV, too little for the method to settle.", "In HSE06, by the DFT code, at the same positions and without spin–orbit coupling, the layer's gap is 3.15 eV. The crystal's gap in HSE06 is 3.18 eV.", "In the DFT code's r²SCAN+rVV10, the layer's gap is 1.44 eV with spin–orbit coupling and 1.56 eV without. The run with the coupling was started with the spins along the layer's normal.", "The cell given is the layer's magnetic one, with 2 times the area of its chemical cell.", "The shortest contact between the crystal's layers is Au–F, which may be partly a chemical bond, unlike those in the van der Waals crystals of our tests."]}, "run_times": {"this_property": ["r²SCAN+rVV10 single point, 14 runs (16 atoms, spin-polarised): from 10 s to 18 s (both of those: 105 k-points) on 16 vCPUs (AMD EPYC), summing to 3.3 min.", "r²SCAN+rVV10 relaxation in a fixed cell, 9 runs (16 atoms, 15 k-points, spin-polarised, cell with vacuum): from 15 s (5 steps) to 28 s (8 steps) on 16 vCPUs (AMD EPYC), summing to 3.0 min.", "r²SCAN+rVV10 single point with band energies, 5 runs (16 atoms, spin-polarised, cell with vacuum): from 15 s (8 k-points, bands at 13 k-points) to 29 s (15 k-points, bands at 38 k-points) on 16 vCPUs (AMD EPYC), summing to 1.8 min.", "HSE06 single point with band energies (16 atoms, 10 k-points, bands at 3 k-points, spin-polarised, cell with vacuum): 60 s on 32 vCPUs (AMD EPYC).", "HSE06 single point with band energies (16 atoms, 40 k-points, bands at 4 k-points, spin-polarised): 64 s on 16 vCPUs (AMD EPYC).", "r²SCAN+rVV10+SOC single point with band energies, 2 runs (16 atoms, 8 k-points, cell with vacuum): 2.5 min (bands at 13 k-points) and 5.2 min (with a search for the band edges over many further k-points) on 16 vCPUs (AMD EPYC).", "Together these used 5.0 vCPU-hours."]}}